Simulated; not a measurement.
{"formula": "NiPd5Cu4", "space_group": "P4/mmm", "property": "altermagnetism and spin splitting", "method": {"name": "r²SCAN", "program": "dft", "known_error": "Its classing of a given order agreed with a second analysis for all 137 antiferromagnets in our tests, so it is as sure as the calculated order and structure."}, "notes": ["These values belong to the calculated collinear order, which may well not be the real one, and another order would have others.", "The remaining notes are on the crystal's structure and ground state.", "r²SCAN can give a metal moments that are too large, or that the real one lacks, and can choose the wrong order."], "caution": "The crystal's structure or ground state is in some doubt; see the notes after the results.", "structure": {"cell": {"a": 2.961, "c": 15.032}, "sites": [["Ni", "1a", 0, 0, 0], ["Pd", "1d", 0.5, 0.5, 0.5], ["Pd", "2h", 0.5, 0.5, 0.0981], ["Pd", "2h", 0.5, 0.5, 0.2993], ["Cu", "2g", 0, 0, 0.1997], ["Cu", "2g", 0, 0, 0.3999]], "relaxed_in": "r²SCAN", "starting_structure": "a calculated one from the Alexandria database"}, "values": {"is_altermagnet": false, "largest_spin_moment_within_a_sphere_μB": 1.11}, "ground_state": {"method": "r²SCAN", "program": "dft", "energy_above_hull_meV_per_atom": 10, "magnetic_order": "antiferromagnetic", "kind_of_order_is_decided_in_this_method": false}, "notes_on_the_results": {"notes": ["In the calculated order, spins are parallel out to 14.80 Å, and opposed in all of the Ni–Ni pairs at 15.03 Å and in none at 15.10 Å. The real crystal's pattern can be another.", "It isn't an altermagnet, since a translation takes one spin's atoms to the other's, which makes the two spins' bands the same at every k-point. None of the orders that were searched is one.", "The remaining notes are on the crystal's structure and ground state.", "The magnetic order is undecided, since the lowest states are too close to rank with confidence."]}}